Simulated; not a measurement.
{"step": "Al(CH3CH(CH2)CH3)2(N(CH3)2)* → Al(CH3CH(CH2)CH3)(N(CH3)2)* + CH3CH(CH2)CH3*", "abbreviations": {"CH3CH(CH2)CH3": "isobutyl, C4H9"}, "face": "Al₃Ta(110)", "about": "Part of a network of reactions for the thermal atomic layer deposition of Al3Ta on itself. The slab was cut from the crystal at rev-vdW-DF2's lattice (a = 3.846, c = 8.550 Å), and is 8.1 Å thick, with its lowest 57% of atoms held and Al outermost. In rev-vdW-DF2 it had the lowest surface energy of 23 endings of 9 low-index faces that aren't polar, each in its smallest cell, at chemical potentials midway between those of the film's equilibria with its two neighbouring solids. In rev-vdW-DF2's tests of this slab with Cl, CO and an adatom, a finer k-mesh than the energies' moved an energy of adsorption by up to 0.01 eV (0.7%), a wider cell (where the site was the same) by 0.01 eV (0.6%), and more held layers by 0.04 eV (2.3%), where the percentages are of those energies' mean size.", "method": "Plane-wave PAW DFT in our DFT code. rev-vdW-DF2 made the structures and vibrations, from starts that learned potentials proposed, and r²SCAN+rVV10, optB88-vdW and RPBE are single points on those structures. optB88-vdW is close kin to rev-vdW-DF2, so their agreement shows little, and RPBE has no dispersion, so it binds large fragments too weakly. A star marks what is adsorbed. Each fragment is alone in its cell on a clean face, where a film that grows is crowded and rough. Energies are electronic, with no zero-point energy unless they say so. The slab is Al88Ta24, with its lowest 64 atoms held, in a cell of 1.86 nm² by 27.5 Å, with a dipole correction. Its k-mesh is 2×2 shifted for structures and 3×3 shifted for energies, which are extrapolated from a Gaussian smearing of 0.2 eV. Each energy had a search for lower electronic states. rev-vdW-DF2's also tested for a magnet, and the other methods have spin only where it found one. Wavenumbers are with the slab held still, so by the reduced mass the stretch of a bond to one of its atoms is too low, by up to about half where that atom is much the lighter. Reactants and products are each at their lowest found, and apart, from runs that aren't among those timed here. Free molecules and solids were relaxed in rev-vdW-DF2 too, in cells and meshes of their own, and each method has one cutoff for them and the slab. Atoms count as bonded within 1.22 times the sum of their covalent radii plus 0.1 Å, and hollows of different stacking aren't told apart.", "search": "The learned potential PET-MAD began 18 scans and 40 guesses with the bonds half made, and refined the lowest, which it also tried at 24 other places. Another learned potential climbed from 32 copies of the lowest tops. DFT tried 3 of the lowest paths, and a lower one may exist. Moves between sites and conformers are taken to be faster than the step. One calculator jumped between all these structures, which is the likely cause of any warning on its trajectory's energy.", "known_errors": ["Against 15 barriers of small molecules on Ru, Rh, Ir and NiAl, derived from measurements (three are those of functionals that match molecular beams, one of them RPBE), the mean absolute error was 0.41 eV (46% of the mean size) in rev-vdW-DF2, 0.50 (55%) in r²SCAN+rVV10, 0.35 (39%) in optB88-vdW and 0.16 (18%) in RPBE. On average rev-vdW-DF2 put the 7 from the gas 0.56 eV (77%) too low, the 5 splittings on the surface 0.29 eV (31%) too low and the 3 recombinations 0.28 eV (22%) too high. In rev-vdW-DF2, 29 differences between them of over 0.2 eV (0.87 on average) were 58% off, and 86% had the right sign. So rev-vdW-DF2 missed our pass mark (0.2 eV and 25%, with differences under 50% off and 85% right in sign). RPBE met it. Trends between faces are barely tested. No measured case had a halogen, a precursor or a large ligand, or was on Mo or a silicide.", "In all 26 whole reactions that were checked against tabulated enthalpies (of metal halides, carbonyls and RuO₄), all four methods put the way from the gaseous precursor to the film too far uphill, by a mean 1.6 to 1.9 eV a molecule (47% to 57% of the mean size). Their spread doesn't show this error, and how it's shared among the steps is unknown.", "A random 162 steps were searched again on PET-MAD alone, about three times as hard and from another seed. In rev-vdW-DF2 its top was over 0.1 eV lower (about 14% of a typical barrier) in 24, and that much higher in 11. Only 10 of the lower ones were converged saddles that lead to the products, and those were at most 0.5 eV lower.", "As a test of the program alone, VASP made r²SCAN+rVV10 single points on the same structures for 1099 steps of smaller fragments without spin. Its barriers differed from our DFT code's by a mean 0.004 eV (0.6% of their mean size), and by at most 0.03."], "outcome": "The top is a saddle that was converged on DFT's forces, with a negative curvature along its mode. DFT relaxations from its two sides gave the structures before and after it. Those could stop at 0.05 eV/Å, so either may be a shelf and no true minimum. The saddle's mode hardly changes the reacting Al–C distance, so it's mainly another motion, such as a turn, a slide or an approach to the slab.", "top_above_the_reactants_eV": {"rev-vdW-DF2": 0.09, "r²SCAN+rVV10": 0.14, "optB88-vdW": 0.06, "RPBE": -0.08, "range": "0.22 eV, of values near zero (0.08 eV without RPBE)"}, "top_above_the_free_molecule_eV": {"rev-vdW-DF2": -2.01, "r²SCAN+rVV10": -2.13, "optB88-vdW": -2.07, "RPBE": -0.27, "range": "1.86 eV, 115% of their mean size (0.12 eV without RPBE)", "signs": "agree"}, "reaction_energy_eV": {"rev-vdW-DF2": -0.09, "r²SCAN+rVV10": 0.01, "optB88-vdW": -0.09, "RPBE": -0.53, "range": "0.54 eV, 300% of their mean size (0.10 eV without RPBE)", "signs": "too near zero to tell"}, "rates": {"about": "By transition-state theory, at kT/h over the highest in free energy of the top and the two sides, with no tunnelling, diffusion or count of equivalent paths. Where two fragments meet, a constant is per site, and is to be multiplied by both coverages. The adsorbate's atoms vibrate harmonically on a rigid slab, with imaginary modes and those under 50 cm⁻¹ raised to that, which understates the entropy of what is loosely bound.", "°C": [200, 300, 400], "forward": {"rev-vdW-DF2_zero_point_change_to_the_top_eV": 0.01, "rev-vdW-DF2_prefactor_over_the_top_at_300_°C_per_s": "4.0e+12", "log10_rate_constant_per_s": {"rev-vdW-DF2": [11.5, 11.7, 11.8], "r²SCAN+rVV10": [10.9, 11.2, 11.4], "optB88-vdW": [11.8, 11.9, 12.1], "RPBE": [13.0, 13.1, 13.1], "range": [2.1, 1.9, 1.7], "range_without_RPBE": [0.9, 0.7, 0.7]}}, "backward": {"rev-vdW-DF2_zero_point_change_to_the_top_eV": 0.03, "rev-vdW-DF2_prefactor_over_the_top_at_300_°C_per_s": "2.4e+11", "log10_rate_constant_per_s": {"rev-vdW-DF2": [9.2, 9.6, 9.8], "r²SCAN+rVV10": [9.7, 10.0, 10.2], "optB88-vdW": [9.5, 9.8, 10.0], "RPBE": [6.0, 7.1, 7.8], "range": [3.7, 2.9, 2.4], "range_without_RPBE": [0.5, 0.4, 0.4]}}, "from_the_gas": {"about": "Of an ideal gas that is trapped at every collision, and then either leaves or takes this step, on 15 sites a nm².", "collisions_per_site_and_s_at_10_Pa": [5900.0, 5400.0, 5000.0], "log10_chance_per_collision": {"rev-vdW-DF2": [0.0, 0.0, 0.0], "r²SCAN+rVV10": [0.0, 0.0, 0.0], "optB88-vdW": [0.0, 0.0, 0.0], "RPBE": [-5.5, -5.7, -5.8], "range": [5.5, 5.7, 5.8], "range_without_RPBE": [0.0, 0.0, 0.0]}}}, "in_rev-vdW-DF2": {"apart": {"Al(CH3CH(CH2)CH3)2(N(CH3)2)*": "Al to 2 Al and 1 Ta; C to 1 Al; N to 1 Al", "Al(CH3CH(CH2)CH3)(N(CH3)2)*": "Al to 3 Al and 1 Ta; N to 1 Al", "CH3CH(CH2)CH3*": "C to 1 Al"}, "along_the_path": {"before": {"eV_against_the_top_on_the_structures_mesh": -0.03, "parting_Al1–C15_Å": 2.03, "bonded": "Al to 1 Al and 1 Ta; N to 1 Al"}, "top": {"eV_against_the_top_on_the_structures_mesh": 0.0, "parting_Al1–C15_Å": 2.08, "bonded": "Al to 2 Al and 1 Ta; N to 1 Al"}, "after": {"eV_against_the_top_on_the_structures_mesh": -0.24, "parting_Al1–C15_Å": 3.06, "bonded": "Al to 4 Al and 1 Ta; C to 1 Al; N to 1 Al"}}, "at_the_top": {"bonds_to_the_slab_Å": {"Al1–Al(s)": [2.9, 2.96], "Al1–Ta(s)": [3.04], "N32–Al(s)": [2.0]}, "own_bonds_Å": {"Al1–C2": 2.02, "C2–C5": 1.54, "C5–C7": 1.53, "C5–C11": 1.53, "Al1–C15": 2.08, "C15–C18": 1.55, "C18–C20": 1.53, "C18–C24": 1.53, "Al1–N32": 2.04, "C28–N32": 1.48, "N32–C33": 1.48}, "bader_charge_e": -0.6, "bader_charges_e": {"Al1": 1.9, "C2": -0.66, "C5": 0.09, "C7": 0.02, "C11": 0.02, "C15": -0.72, "C18": 0.07, "C20": 0.02, "C24": 0.02, "C28": 0.29, "N32": -1.48, "C33": 0.29}, "work_function_eV": {"clean": 4.01, "with_it": 3.78}, "d_band_centre_of_the_bonded_atoms_when_clean_eV": 0.47, "largest_move_of_a_slab_atom_Å": 0.17, "wavenumbers_cm-1": "16i 41 43 54 60 77 88 94 105 122 138 176 178 198 210 220 242 248 250 268 276 284 289 311 324 344 370 385 400 405 456 475 538 565 596 648 797 807 881 890 896 922 925 942 944 981 998 1018 1044 1050 1074 1090 1137 1145 1146 1156 1162 1190 1193 1199 1287 1295 1309 1330 1343 1343 1359 1360 1373 1374 1383 1410 1414 1423 1429 1432 1437 1439 1441 1443 1446 1450 1452 1456 2805 2845 2851 2881 2884 2889 2895 2909 2915 2917 2920 2925 2936 2946 2970 2977 2981 2981 2986 2987 2988 2992 2996 2996", "structure_Å": "Al1 0.00 0.00 1.79; C2 -1.42 1.13 2.69; H3 -2.21 1.32 1.94; H4 -0.92 2.12 2.81; C5 -2.11 0.81 4.03; H6 -2.72 -0.10 3.90; C7 -1.12 0.56 5.17; H8 -0.45 -0.29 4.95; H9 -1.64 0.33 6.11; H10 -0.49 1.44 5.35; C11 -3.07 1.95 4.41; H12 -2.51 2.89 4.57; H13 -3.81 2.13 3.62; H14 -3.62 1.72 5.34; C15 1.85 0.35 2.69; H16 2.59 -0.44 2.45; H17 1.46 0.04 3.69; C18 2.63 1.67 2.93; H19 3.10 1.99 1.97; C20 3.79 1.43 3.90; H21 4.38 2.35 4.05; H22 4.46 0.64 3.53; H23 3.40 1.11 4.89; C24 1.76 2.83 3.39; H25 2.37 3.72 3.58; H26 1.00 3.11 2.64; H27 1.23 2.58 4.32; C28 0.85 -2.69 2.80; H29 0.93 -2.36 3.85; H30 0.68 -3.78 2.80; H31 1.80 -2.49 2.30; N32 -0.26 -1.99 2.12; C33 -1.51 -2.35 2.82; H34 -1.72 -3.43 2.73; H35 -1.45 -2.10 3.89; H36 -2.37 -1.81 2.39; Ta(s) -0.25 0.09 -1.24; Al(s) -0.45 -2.43 0.17; Al(s) 2.13 0.89 0.04"}}, "notes": ["Whatever has over nine atoms other than H is in a wider cell than the rest. Each energy is taken against its own cell's clean slab.", "No barrier was sought between the gas and its adsorbed state.", "In RPBE the top lies below the reactants or the products, so the barrier is only the rise to the higher of those."], "run_times": ["a search for a fragment's poses with the learned potential PET-MAD (148 atoms): 1,505 s on 16 vCPUs (AMD EPYC).", "a search for a step's saddles with the learned potential PET-MAD (148 atoms): 1,403 s on 16 vCPUs (AMD EPYC).", "rev-vdW-DF2 search for a saddle and its ends in our DFT code, with the learned potential PET-MAD choosing the steps, 2 runs (148 atoms): 1,292 to 1,385 s each on 16 vCPUs (AMD EPYC, Intel Xeon).", "rev-vdW-DF2 relaxation of a slab in our DFT code (112 atoms): 74 s on 16 vCPUs (AMD EPYC).", "rev-vdW-DF2 single point on a slab in our DFT code, with a search for lower electronic states, 3 runs (112 to 148 atoms): 42 to 577 s each on 16 vCPUs (AMD EPYC, Intel Xeon).", "r²SCAN+rVV10 single point on a slab in our DFT code, with a search for lower electronic states, 2 runs (112 to 148 atoms): 257 to 872 s each on 16 vCPUs (AMD EPYC, Intel Xeon).", "optB88-vdW single point on a slab in our DFT code, with a search for lower electronic states, 2 runs (112 to 148 atoms): 103 s each on 16 vCPUs (AMD EPYC).", "RPBE single point on a slab in our DFT code, with a search for lower electronic states, 2 runs (112 to 148 atoms): 89 to 106 s each on 16 vCPUs (AMD EPYC, Intel Xeon).", "searches for saddles and their ends with a learned potential, and not DFT (148 atoms): 25 s on one shared H100.", "rev-vdW-DF2 force constants of an adsorbate by finite differences in our DFT code, 6 runs (148 atoms): 1,044 to 2,409 s each on 16 vCPUs (AMD EPYC, Intel Xeon)."]}